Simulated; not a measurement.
{"formula": "AgInS2", "space_group": "R-3m", "property": "spin–orbit splittings at the band edges", "method": {"name": "r²SCAN with spin–orbit coupling", "program": "dft", "known_error": "In our tests on 11 semiconductors with no atom heavier than tellurium, r²SCAN's split-off energies were typically 5% under the measured ones (in Carrier and Wei, arXiv:cond-mat/0403409), while its gaps are usually too narrow, and its spin splittings have had only one test against measurement (Sakano et al., arXiv:1205.3005)."}, "notes": ["The bands, and so the gap, were made self-consistent with spin–orbit coupling, with no atom moved.", "The crystal has an inversion, which with time reversal keeps every level twofold, so no band's spins are split.", "Coordinates of k are in the reciprocal axes of the conventional cell.", "The remaining notes are on the crystal's structure and ground state.", "A crystal with this formula and space group has been made, but this one began from another, predicted structure, and needn't have the same arrangement of atoms.", "r²SCAN puts Cu's and Ag's filled d levels too high, so such a compound's gap is typically 0.6 to 1.1 eV too narrow, and can close."], "structure": {"cell": {"a": 3.852, "c": 22.443}, "sites": [["Ag", "3a", 0, 0, 0], ["In", "3b", 0, 0, 0.5], ["S", "6c", 0, 0, 0.1046]], "relaxed_in": "r²SCAN", "starting_structure": "a calculated one from the Alexandria database"}, "values": {"r²SCAN_gap_without_the_coupling_eV": 1.42, "r²SCAN_gap_with_the_coupling_eV": 1.42, "valence_top_at": "near k = (0, 0.22, 0.78)", "conduction_bottom_at": "Γ", "valence_spin_splitting_meV": 0, "valence_spin_splitting_coefficient_α_eV_Å": 0, "conduction_spin_splitting_meV": 0, "conduction_spin_splitting_coefficient_α_eV_Å": 0}, "measured": ["Measured on AgInS2 (phase not stated): band gap 1.9 eV.", "Measured on AgInS2 (chalcopyrite, I-42d): band gap 1.9 eV (298 K, low-temperature form).", "Measured on AgInS2 (chalcopyrite, I-42d): band gap 1.87 eV (300 K)."], "ground_state": {"method": "r²SCAN", "program": "dft", "energy_above_hull_meV_per_atom": 43, "magnetic_order": "none"}, "notes_on_the_results": {"notes": ["Without the coupling, neither edge is a threefold level that lies clear of the other bands, so no split-off energy is given.", "The remaining notes are on the crystal's structure and ground state.", "The crystal lies 43 meV per atom above another structure of this formula, a measured one (COD 1509402) in space group I-42d."]}, "run_times": {"this_property": ["r²SCAN+SOC single point with band energies (4 atoms, 100 k-points, with a search for the band edges over many further k-points): 8 s on 16 vCPUs (AMD EPYC)."]}}